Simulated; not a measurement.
{"material": "amorphous SiO₂/largely crystalline HfO₂ with an oxide layer of 50% Ga and 50% Sr", "family": "dipole layers between amorphous silica and largely crystalline hafnia", "design": {"dopant": "Sr", "codopant": "Ga", "share": 50}, "added_cations_1e14_per_cm2": {"Ga": 3.63, "Sr": 3.63}, "method": "Learned potentials made this structure. NEP89 quenched the two films, and PET-MAD relaxed them, and then, with every mass set to 25 u, melted the middle of the stack at 5000 K, held it at 3200 K for 4.5 ps, cooled it to 1400 K in 9 ps and then to 100 K, and relaxed it. r²SCAN at 500 eV (PAW, Γ point, dipole correction) then relaxed it for up to 12 steps, towards 0.12 eV/Å. Atoms tagged 0 stayed where the potentials put them, and those tagged 2 moved as one body. The undoped stacks' and crystalline oxides' values were calculated beforehand in the DFT code, with the same PAW files. A threshold shift is the vacuum step of a blank, which is the same stack with a layer of HfO₂, less this stack's.", "check_against_measurements": "This method missed its check: for six elements, differences between mean shifts were 0.32 V off, where 0.25 was allowed and predicting no change gives 0.44. That supports a large change's direction, and not its size. The other quantities are unchecked. No measured shift was compared for Ga. Measured with Sr alone, in other stacks: the most negative of five caps of unknown dose (Kirsch et al., Applied Physics Letters, 2008), whose shifts were 0.25 to 0.6 V in size (Sivasubramani et al., VLSI Symposium 2007).", "limits": "There is no silicon channel, gate metal or fixed charge, and the layer was put at the interface by hand. The potentials have no explicit long-range electrostatics. PET-MAD's energies favour large dipoles more than r²SCAN's do, so it probably exaggerates differences between layers. The slab's free faces can set its gap. The melt's height is fixed by an assumed volume for each oxide, which the added thickness mostly repeats.", "note": "This is one small glass. Its step scatters from glass to glass by 0.6 to 1.2 V, depending on the layer, so only the mean of many is a prediction. A state's shares are as the DFT code divides it among the atoms, and another division would give other shares.", "zero_of_the_shifts": "The blank only adds HfO₂ to HfO₂, which should shift nothing, yet its vacuum step lies 0.26 ± 0.05 V from that of the stack with no layer, for an unknown cause. So the zero of these shifts is unsure by about that much, and those from the blank were mostly more negative than the measured ones.", "threshold_shift_of_all_cells_V": {"mean": -0.615, "standard_error": 0.08, "cells": 128, "mean_from_the_stack_with_no_layer": -0.35}, "r2SCAN": {"vacuum_step_hafnia_less_silica_eV": -1.353, "slab_gap_eV": 4.144, "highest_filled_state_shares": {"O": 0.93, "Si": 0.05, "Hf": 0.0, "Sr": 0.02, "Ga": 0.0}, "lowest_empty_state_shares": {"O": 0.43, "Si": 0.01, "Hf": 0.5, "Sr": 0.02, "Ga": 0.05}, "threshold_shift_V": -0.217, "largest_force_left_eV_per_angstrom": 0.069, "dopants": {"Ga": {"effective_coordination_number": 3.7, "oxygen_bond_angstrom": 1.836, "share_of_its_oxygens_on_Si": 0.29, "share_of_its_oxygens_on_Hf": 0.57}, "Sr": {"effective_coordination_number": 5.27, "oxygen_bond_angstrom": 2.547, "share_of_its_oxygens_on_Si": 0.29, "share_of_its_oxygens_on_Hf": 0.67}}, "Si_O_Si_bridges": 45, "oxygens_on_one_Si": 6, "O_O_bonds": 0}, "structure_from_the_learned_potentials": {"cell_angstrom": [10.5, 10.5, 29.0], "elements": "O Si Si O O Si Si O O Si O O O O O O Si Si O O O O O Si O O O O O Si O O Si Si Si O O O O O Si O Si O O Si O Si O O O O O O Si Si Si O Si O Si O O O O O Si Si Si O O O O O O O Hf O O Hf Hf O Hf O Hf O O Hf O O O Hf O O Hf O Hf O O Hf O O O O Hf O O O Hf Hf O O O Hf O Hf O Hf O O O Hf O Hf O Hf O O O Hf O O Hf O O Hf O Hf O O O Hf O O O Sr O O O O O Ga O Ga Sr Sr O Ga O Ga Sr O", "tags": "011101101001001000001100111100000101100011010011010001100011010011011000122121121211212112122221111211222212211222212111211221121211122122112122111111111111111111", "positions_angstrom": [[3.617, 1.126, 7.544], [0.124, 1.859, 11.756], [8.0, 0.667, 12.124], [8.03, 0.929, 10.475], [2.63, 7.328, 5.717], [6.665, 4.653, 11.118], [3.138, 1.39, 11.732], [6.095, 4.151, 5.954], [10.397, 8.712, 12.048], [1.507, 3.139, 6.34], [9.418, 0.23, 6.171], [1.76, 8.271, 10.052], [2.141, 4.634, 6.101], [0.182, 6.115, 6.163], [6.175, 3.267, 10.372], [10.441, 2.784, 6.007], [6.279, 2.517, 6.144], [1.749, 6.162, 6.493], [7.219, 9.412, 7.022], [8.988, 1.961, 8.094], [3.471, 10.336, 12.078], [9.582, 0.933, 12.595], [2.459, 2.173, 5.443], [8.832, 9.543, 7.123], [6.105, 4.339, 12.621], [4.639, 8.223, 11.229], [8.402, 7.412, 11.086], [2.254, 7.816, 12.453], [9.32, 8.074, 6.727], [2.61, 7.685, 8.812], [4.846, 8.746, 6.484], [6.202, 2.205, 7.743], [6.778, 5.261, 6.944], [8.821, 8.322, 12.38], [9.443, 6.507, 7.099], [0.029, 1.431, 10.181], [6.928, 1.385, 13.011], [1.699, 2.822, 7.935], [9.465, 6.393, 8.73], [7.808, 2.2, 5.692], [1.012, 7.729, 11.388], [5.93, 6.03, 10.648], [3.26, 8.761, 6.26], [0.227, 6.323, 11.04], [5.09, 1.649, 5.428], [9.194, 1.832, 6.469], [3.049, 1.688, 10.126], [3.631, 8.725, 12.363], [9.324, 9.931, 8.622], [8.272, 4.916, 10.805], [3.969, 6.852, 9.126], [2.619, 8.9, 7.738], [6.53, 4.688, 8.444], [1.63, 1.562, 12.354], [4.886, 3.597, 13.438], [3.077, 2.262, 8.571], [6.088, 8.315, 7.39], [6.265, 6.781, 6.9], [9.212, 6.201, 10.358], [10.324, 3.399, 12.138], [3.602, 1.123, 5.913], [4.207, 2.275, 12.624], [8.343, 5.433, 6.6], [1.749, 6.509, 8.1], [8.797, 7.691, 13.872], [7.808, 9.559, 12.342], [5.746, 3.326, 8.821], [9.202, 0.923, 9.347], [5.221, 7.33, 10.045], [5.972, 8.356, 9.023], [3.092, 10.142, 5.41], [4.138, 3.494, 8.671], [6.802, 9.757, 19.935], [0.349, 7.93, 21.566], [0.398, 9.682, 23.521], [7.116, 7.915, 18.151], [1.764, 9.68, 22.046], [4.079, 2.767, 19.578], [4.225, 7.861, 17.721], [7.012, 2.673, 22.065], [0.392, 7.978, 19.513], [5.601, 0.928, 21.576], [0.213, 4.589, 19.434], [3.97, 1.046, 17.79], [9.604, 4.424, 23.157], [3.072, 9.484, 15.985], [8.456, 9.678, 23.586], [2.867, 6.188, 18.12], [8.983, 9.311, 16.398], [8.124, 4.423, 21.778], [1.616, 9.708, 19.875], [7.012, 6.174, 22.064], [3.199, 9.678, 23.581], [8.458, 6.177, 23.586], [1.763, 2.679, 22.044], [6.615, 0.744, 17.725], [5.537, 7.934, 19.427], [8.617, 6.521, 16.348], [4.064, 4.369, 17.582], [7.016, 9.675, 22.06], [9.574, 9.462, 19.443], [4.314, 6.136, 19.544], [5.642, 2.673, 23.537], [5.597, 4.423, 21.578], [1.762, 6.18, 22.046], [2.878, 7.93, 21.762], [1.596, 6.218, 19.927], [8.127, 7.925, 21.773], [9.602, 7.926, 23.156], [5.413, 4.318, 19.449], [1.549, 7.905, 17.87], [5.598, 7.919, 21.578], [8.457, 2.673, 23.59], [9.604, 0.927, 23.155], [5.643, 6.172, 23.537], [2.955, 9.736, 17.951], [0.347, 4.429, 21.565], [5.426, 0.991, 19.358], [2.353, 2.924, 15.95], [2.786, 6.271, 16.001], [0.4, 2.679, 23.522], [2.702, 2.682, 17.975], [6.638, 2.681, 19.922], [4.345, 4.427, 23.159], [5.642, 9.676, 23.528], [4.475, 7.806, 15.618], [6.807, 6.044, 19.917], [2.881, 0.928, 21.76], [9.23, 1.12, 18.237], [4.346, 7.926, 23.159], [9.127, 4.189, 18.397], [4.347, 9.652, 19.474], [0.236, 0.774, 19.404], [2.877, 4.432, 21.762], [0.398, 6.177, 23.523], [8.034, 9.87, 18.118], [0.352, 0.933, 21.564], [4.347, 0.926, 23.157], [1.184, 2.663, 19.729], [1.551, 4.577, 17.976], [8.129, 0.926, 21.77], [8.011, 5.96, 18.151], [3.2, 2.679, 23.573], [3.2, 6.18, 23.578], [5.486, 3.141, 14.944], [0.376, 7.253, 15.532], [0.761, 5.139, 14.45], [6.237, 8.83, 15.582], [9.621, 6.462, 19.29], [1.469, 0.822, 17.783], [4.329, 8.595, 13.773], [2.413, 4.607, 15.109], [6.576, 4.494, 17.65], [7.885, 8.041, 15.519], [5.403, 0.426, 14.521], [8.055, 2.642, 16.87], [3.659, 4.581, 13.76], [5.349, 4.545, 16.2], [9.712, 2.64, 15.125], [10.244, 3.777, 13.899], [0.857, 0.975, 15.381], [5.567, 6.172, 15.535]]}, "structure_after_r2SCAN": {"cell_angstrom": [10.5, 10.5, 29.0], "elements": "O Si Si O O Si Si O O Si O O O O O O Si Si O O O O O Si O O O O O Si O O Si Si Si O O O O O Si O Si O O Si O Si O O O O O O Si Si Si O Si O Si O O O O O Si Si Si O O O O O O O Hf O O Hf Hf O Hf O Hf O O Hf O O O Hf O O Hf O Hf O O Hf O O O O Hf O O O Hf Hf O O O Hf O Hf O Hf O O O Hf O Hf O Hf O O O Hf O O Hf O O Hf O Hf O O O Hf O O O Sr O O O O O Ga O Ga Sr Sr O Ga O Ga Sr O", "tags": "011101101001001000001100111100000101100011010011010001100011010011011000122121121211212112122221111211222212211222212111211221121211122122112122111111111111111111", "positions_angstrom": [[3.617, 1.126, 7.544], [0.146, 1.925, 11.66], [8.031, 0.76, 12.128], [8.061, 1.022, 10.476], [2.63, 7.328, 5.717], [6.717, 4.69, 11.07], [3.131, 1.437, 11.703], [6.095, 4.151, 5.954], [10.408, 8.851, 11.909], [1.507, 3.139, 6.34], [9.418, 0.23, 6.171], [1.785, 8.288, 10.048], [2.141, 4.634, 6.101], [0.182, 6.115, 6.163], [6.201, 3.291, 10.358], [10.441, 2.784, 6.007], [6.279, 2.517, 6.144], [1.749, 6.162, 6.493], [7.219, 9.412, 7.022], [8.988, 1.961, 8.094], [3.31, 10.368, 12.025], [9.626, 1.037, 12.565], [2.459, 2.173, 5.443], [8.832, 9.543, 7.123], [6.286, 4.321, 12.583], [4.54, 8.308, 11.094], [8.407, 7.527, 10.915], [2.227, 7.899, 12.494], [9.32, 8.074, 6.727], [2.61, 7.685, 8.812], [4.846, 8.746, 6.484], [6.202, 2.205, 7.743], [6.778, 5.261, 6.944], [8.839, 8.411, 12.209], [9.443, 6.507, 7.099], [0.086, 1.372, 10.13], [6.987, 1.446, 13.068], [1.699, 2.822, 7.935], [9.465, 6.393, 8.73], [7.808, 2.2, 5.692], [1.018, 7.8, 11.376], [5.929, 6.066, 10.672], [3.26, 8.761, 6.26], [0.219, 6.394, 11.074], [5.09, 1.649, 5.428], [9.194, 1.832, 6.469], [3.03, 1.697, 10.105], [3.618, 8.802, 12.287], [9.324, 9.931, 8.622], [8.305, 4.982, 10.78], [3.969, 6.852, 9.126], [2.619, 8.9, 7.738], [6.53, 4.688, 8.444], [1.642, 1.723, 12.346], [5.012, 3.573, 13.283], [3.077, 2.262, 8.571], [6.088, 8.315, 7.39], [6.265, 6.781, 6.9], [9.232, 6.257, 10.333], [10.334, 3.49, 11.867], [3.602, 1.123, 5.913], [4.285, 2.254, 12.527], [8.343, 5.433, 6.6], [1.749, 6.509, 8.1], [8.869, 7.643, 13.618], [7.845, 9.648, 12.276], [5.746, 3.326, 8.821], [9.216, 0.923, 9.338], [5.211, 7.342, 10.031], [5.972, 8.356, 9.023], [3.092, 10.142, 5.41], [4.138, 3.494, 8.671], [7.044, 9.862, 19.506], [0.591, 8.014, 21.151], [0.64, 9.766, 23.106], [7.369, 7.974, 17.784], [2.005, 9.764, 21.631], [4.309, 2.815, 19.184], [4.429, 7.93, 17.398], [7.254, 2.757, 21.649], [0.595, 8.052, 19.104], [5.843, 1.012, 21.161], [0.445, 4.658, 19.029], [4.207, 1.127, 17.348], [9.846, 4.508, 22.741], [3.302, 9.564, 15.655], [8.698, 9.762, 23.171], [3.083, 6.266, 17.777], [9.225, 9.351, 16.008], [8.366, 4.507, 21.362], [1.834, 9.782, 19.467], [7.254, 6.258, 21.649], [3.441, 9.762, 23.165], [8.7, 6.261, 23.171], [2.005, 2.763, 21.628], [6.818, 0.809, 17.259], [5.779, 8.009, 19.033], [8.902, 6.566, 16.044], [4.261, 4.462, 17.252], [7.257, 9.759, 21.644], [9.797, 9.541, 19.014], [4.545, 6.21, 19.188], [5.884, 2.757, 23.121], [5.839, 4.507, 21.163], [2.004, 6.264, 21.63], [3.12, 8.014, 21.347], [1.834, 6.308, 19.523], [8.369, 8.009, 21.357], [9.844, 8.01, 22.741], [5.625, 4.388, 19.071], [1.754, 7.985, 17.468], [5.84, 8.003, 21.162], [8.699, 2.757, 23.174], [9.846, 1.011, 22.74], [5.885, 6.256, 23.122], [3.162, 9.815, 17.6], [0.589, 4.513, 21.149], [5.661, 1.073, 18.939], [2.516, 2.995, 15.59], [3.04, 6.349, 15.654], [0.641, 2.763, 23.106], [2.907, 2.743, 17.587], [6.882, 2.752, 19.5], [4.587, 4.511, 22.743], [5.884, 9.76, 23.112], [4.706, 7.829, 15.324], [7.032, 6.133, 19.532], [3.123, 1.012, 21.345], [9.456, 1.189, 17.797], [4.588, 8.01, 22.743], [9.353, 4.235, 18.03], [4.586, 9.754, 19.087], [0.445, 0.849, 18.991], [3.118, 4.516, 21.347], [0.64, 6.261, 23.107], [8.26, 9.95, 17.69], [0.594, 1.017, 21.149], [4.589, 1.01, 22.741], [1.42, 2.735, 19.312], [1.759, 4.666, 17.565], [8.371, 1.01, 21.354], [8.26, 6.004, 17.81], [3.442, 2.763, 23.158], [3.442, 6.264, 23.162], [5.562, 3.161, 14.802], [0.618, 7.442, 15.145], [0.966, 5.302, 14.113], [6.438, 8.887, 15.388], [9.854, 6.511, 18.95], [1.691, 0.893, 17.393], [4.528, 8.675, 13.559], [2.574, 4.695, 14.799], [6.792, 4.584, 17.305], [8.048, 8.037, 15.259], [5.46, 0.563, 14.748], [8.231, 2.741, 16.489], [3.828, 4.638, 13.476], [5.544, 4.658, 15.893], [9.906, 2.854, 14.839], [10.378, 3.994, 13.6], [0.914, 1.079, 15.011], [5.866, 6.242, 15.187]]}, "run_times": ["melt and quench of 2 cells with the learned potential PET-MAD, 64 runs (162 atoms): 2,303 to 5,479 s each on 4 vCPUs (AMD EPYC, Intel Xeon).", "r²SCAN relaxation, 128 runs (162 atoms): 106 to 926 s each on 16 vCPUs (AMD EPYC, Intel Xeon).", "HSE06 single point, 4 runs (162 atoms): 407 to 569 s each on 16 vCPUs (AMD EPYC)."]}